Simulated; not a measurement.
{"formula": "Ag2SiF6", "space_group": "C2/m", "property": "band gap under pressure", "method": {"name": "r²SCAN, from cells of slightly less and more volume with the shape and atoms relaxed, at 0 K", "program": "dft", "known_error": "In our tests of r²SCAN on nine mostly stiff crystals without moments, the gap's dE/d ln V was on average 1.0 eV from the measured one and its dE/dP 7 meV per GPa, though a soft crystal's error per GPa can be many times that."}, "notes": ["The remaining notes are on the crystal's structure and ground state.", "r²SCAN puts Cu's and Ag's filled d levels too high, so such a compound's gap is typically 1 to 2 eV too narrow, and can close."], "caution": "Some of these results are doubtful; see the notes after them.", "structure": {"cell": {"a": 9.437, "b": 5.348, "c": 5.894, "beta": 128.36}, "sites": [["Ag", "4i", 0.222, 0, 0.7162], ["Si", "2a", 0, 0, 0], ["F", "4i", 0.219, 0, 0.3042], ["F", "8j", 0.048, 0.2238, 0.8531]], "relaxed_in": "r²SCAN", "starting_structure": "a calculated one from the Alexandria database"}, "values": {"gap_slope_with_pressure_meV_per_GPa": null, "gap_slope_with_log_volume_eV": null, "least_direct_gap_slope_with_log_volume_eV": 1.32, "hydrostatic_bulk_modulus_GPa": 24.2}, "ground_state": {"method": "r²SCAN", "program": "dft", "energy_above_hull_meV_per_atom": 0, "band_gap_eV": 3.0, "magnetic_order": "none"}, "notes_on_the_results": {"notes": ["With 2% less and more volume (steps of 0.02 in ln V), and the shape and atoms relaxed, the pressure changes by +0.53 and −0.44 GPa, which is a bulk modulus of 24.2 GPa. Each 1% of volume changes a by 0.49%, b by 0.36% and c by −0.12%, and the angles too.", "The r²SCAN gap changes by −22 meV when squeezed and by +30 meV when stretched. Those make no single slope. The squeezed side alone gives a dE/d ln V of 1.09 eV and the stretched side 1.49, and neither counts as a result.", "The least direct gap changes by −27 meV when squeezed and by +26 meV when stretched, so its dE/d ln V is 1.32 eV and its dE/dP is −54.5 meV per GPa.", "The remaining notes are on the crystal's structure and ground state.", "The crystal's relaxation began in space group P2_1/c with 18 atoms in the primitive cell, and ended within 0.03 Å of the higher symmetry of space group C2/m."]}, "run_times": {"this_property": ["r²SCAN relaxation in a fixed cell, 9 runs (9 atoms, 320 k-points): from 6 s (2 steps) to 12 s (4 steps) on 16 vCPUs (AMD EPYC), summing to 84 s.", "r²SCAN single point with band energies, 3 runs (9 atoms): from 9 s (75 k-points, bands at 61 k-points) to 10 s (100 k-points, bands at 75 k-points) on 4 vCPUs (AMD EPYC), summing to 28 s.", "Together these used 24 vCPU-minutes."]}}